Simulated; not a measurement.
{"formula": "CrPd5Cu4", "space_group": "P4/mmm", "property": "magnetic ground state among collinear orders", "method": {"name": "r²SCAN", "program": "dft", "known_error": "On metals of V to Ni other than oxides and halides in our tests, it told rightly whether a magnet has a net moment or is an antiferromagnet in 82 of 96, made strong magnets' net moments 14% too large on average, and gave moments to 13 of 22 that have no magnetic order. Its competing phases and elements may have used any of our builds. Put on one zero, their energies agreed within 0.13 meV per atom in nine of ten, but about one magnetic run in fifty ended in another state."}, "notes": ["The moments are spins alone, and a site's is that within a sphere whose radius is about 0.4 of its atom's shortest bond.", "r²SCAN puts the magnetic metals Cr, Fe and Co too low in energy beside many of their compounds, so one that has been made can seem unstable, most of all where that element is among its competing phases.", "Plain r²SCAN's moments in the antiferromagnetic metals that we tested were about right where the measured ones are large, but 1 to 2 μB too high where those are about 2 μB or less. Plain r²SCAN also gives moments, small or large, to many metals that have no magnetic order."], "caution": "Some of these results are doubtful; see the notes after them.", "structure": {"cell": {"a": 2.983, "c": 15.196}, "sites": [["Cr", "1a", 0, 0, 0], ["Pd", "1d", 0.5, 0.5, 0.5], ["Pd", "2h", 0.5, 0.5, 0.1076], ["Pd", "2h", 0.5, 0.5, 0.3042], ["Cu", "2g", 0, 0, 0.2076], ["Cu", "2g", 0, 0, 0.4023]], "relaxed_in": "r²SCAN", "starting_structure": "a calculated one from the Alexandria database"}, "values": {"magnetic_order": "antiferromagnetic", "kind_of_order_is_decided_in_this_method": true, "net_moment_μB_per_formula_unit": 0.0, "site_moments_μB": {"Cr": [3.32, -3.32]}, "list_of_orders": [{"order": "the ground state's order (spins opposed in all of the Cr–Cr pairs at 3.03 Å, none at 4.29 Å and none at 14.70 Å)", "energy_meV_per_magnetic_atom": -151}, {"order": "spins opposed in half of the Cr–Cr pairs at 3.03 Å, all at 4.29 Å and none at 14.70 Å", "energy_meV_per_magnetic_atom": -145}, {"order": "spins opposed in half of the Cr–Cr pairs at 3.03 Å, all at 4.29 Å and all at 14.70 Å", "energy_meV_per_magnetic_atom": -144}, {"order": "spins opposed in all of the Cr–Cr pairs at 3.03 Å, none at 4.29 Å and all at 14.70 Å", "energy_meV_per_magnetic_atom": -129}, {"order": "parallel spins", "energy_meV_per_magnetic_atom": 0}]}, "ground_state": {"method": "r²SCAN", "program": "dft", "energy_above_hull_meV_per_atom": 1}, "notes_on_the_results": {"notes": ["By their coarse meshes of k-points, the list's energies can be several meV off.", "The crystal's relaxation moved far from the starting structure.", "Spins are opposed in all of the Cr–Cr pairs at 2.98 Å and in none at 4.22 Å. The spins form alternating (110) layers, 2.1 Å apart.", "This is the lowest state found from 11 collinear starts. The list's distances and energies, per Cr, are from rougher runs with fewer k-points, on the structure relaxed from parallel spins. With the two compared states relaxed and with the full k-points, this state lies 176 meV per Cr below parallel spins. The list leaves out further states, from −103 up."]}}